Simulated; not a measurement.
{"series": "Core levels of the products of the adsorption of Hf(NMe2)4 on Si₀.₅Ge₀.₅(100)", "what_changes": "how the surface is ended", "about": "These values are gathered from the members' own records, and the series may have further members that aren't given here. A pair of members is compared in the methods that have both. The methods disagree on it if two put it in opposite orders, each by more than any stated margin, and it's otherwise too close to tell if one is within that margin. Signs are counted likewise. A percentage is null where the mean size is within the margin. Agreement between methods doesn't show that they're right.", "quantities": [{"quantity": "Hf 4f7/2 binding energy from the clean face's vacuum level, in eV", "methods_and_checks": ["Plane-wave PAW DFT in VASP 6.6.1, as the difference of total energies with and without a core hole, corrected on a surface for the hole's periodic images. Each functional takes the same structure, which r²SCAN+rVV10 in our DFT code relaxed, mostly from a learned potential's proposal. Each element's binding energies are tied to one measured line, so the functionals' agreement on their size shows little, and it's their changes between members that test them. The runs have a frozen core, and on our test molecules r²SCAN's 2p shifts of Al, Si, P and S were on average 6 to 7% larger than all-electron PySCF's, by up to 0.6 eV, and some metals' were off by as large a share or more. A small shift whose initial- and final-state parts nearly cancel can be off by a larger one. A member with unlike atoms of an element gives the sort that its note names. Unless the quantity names an element, that atom can be of another element from one member to the next, as the one that binds comes first. Outside metals each face has its own zero, its vacuum level, so a change of binding energy between faces includes that of their potentials, and spectra wouldn't show it as it stands. Members can differ in their site and coverage, and their own records have the known errors."], "members": [{"member": "Si₀.₅Ge₀.₅(100)-(2×1), with one Cl on each dimer atom", "note": "4f7/2 of Hf in C8H24HfN4, bonded to 4 N, and to Cl of the surface; its sort is unchecked against measurements", "r²SCAN": 20.7, "HSE06": 20.69, "PBEsol": 20.36}, {"member": "Si₀.₅Ge₀.₅(100), with OH on each dimer's Si and H on its Ge, on alternate sides of the row", "note": "4f7/2 of Hf in C8H25HfN4, bonded to 4 N, and to O of the surface; its sort is unchecked against measurements", "r²SCAN": 19.78, "HSE06": 19.79, "PBEsol": 19.46}], "agreement": {"margin": 0.1, "all methods": {"on_each_member's_sign": {"agree": 2, "disagree": 0}, "on_each_pair's_order": {"agree": 1, "disagree": 0}}, "HSE06 against r²SCAN": {"on_each_member's_sign": {"agree": 2, "disagree": 0}, "on_each_pair's_order": {"agree": 1, "disagree": 0}, "mean_difference": 0.0, "mean_absolute_difference_as_percent_of_the_mean_size": 0.0, "mean_absolute_difference_in_changes_between_members_as_percent_of_their_mean_size": 2.2}, "PBEsol against r²SCAN": {"on_each_member's_sign": {"agree": 2, "disagree": 0}, "on_each_pair's_order": {"agree": 1, "disagree": 0}, "mean_difference": -0.33, "mean_absolute_difference_as_percent_of_the_mean_size": 1.6, "mean_absolute_difference_in_changes_between_members_as_percent_of_their_mean_size": 2.2}}}, {"quantity": "shift from free Hf(NMe2)4's Hf bonded to 4 N, in eV", "methods_and_checks": ["Plane-wave PAW DFT in VASP 6.6.1, as the difference of total energies with and without a core hole, corrected on a surface for the hole's periodic images. Each functional takes the same structure, which r²SCAN+rVV10 in our DFT code relaxed, mostly from a learned potential's proposal. Each element's binding energies are tied to one measured line, so the functionals' agreement on their size shows little, and it's their changes between members that test them. The runs have a frozen core, and on our test molecules r²SCAN's 2p shifts of Al, Si, P and S were on average 6 to 7% larger than all-electron PySCF's, by up to 0.6 eV, and some metals' were off by as large a share or more. A small shift whose initial- and final-state parts nearly cancel can be off by a larger one. A member with unlike atoms of an element gives the sort that its note names. Unless the quantity names an element, that atom can be of another element from one member to the next, as the one that binds comes first. Outside metals each face has its own zero, its vacuum level, so a change of binding energy between faces includes that of their potentials, and spectra wouldn't show it as it stands. Members can differ in their site and coverage, and their own records have the known errors."], "members": [{"member": "Si₀.₅Ge₀.₅(100)-(2×1), with one Cl on each dimer atom", "note": "4f7/2 of Hf in C8H24HfN4, bonded to 4 N, and to Cl of the surface; counted from free Hf(NMe2)4's Hf bonded to 4 N; its sort is unchecked against measurements", "r²SCAN": 0.51, "HSE06": 0.5, "PBEsol": 0.44}, {"member": "Si₀.₅Ge₀.₅(100), with OH on each dimer's Si and H on its Ge, on alternate sides of the row", "note": "4f7/2 of Hf in C8H25HfN4, bonded to 4 N, and to O of the surface; counted from free Hf(NMe2)4's Hf bonded to 4 N; its sort is unchecked against measurements", "r²SCAN": -0.41, "HSE06": -0.4, "PBEsol": -0.46}], "agreement": {"margin": 0.1, "all methods": {"on_each_member's_sign": {"agree": 2, "disagree": 0}, "on_each_pair's_order": {"agree": 1, "disagree": 0}}, "HSE06 against r²SCAN": {"on_each_member's_sign": {"agree": 2, "disagree": 0}, "on_each_pair's_order": {"agree": 1, "disagree": 0}, "mean_difference": 0.0, "mean_absolute_difference_as_percent_of_the_mean_size": 2.2, "mean_absolute_difference_in_changes_between_members_as_percent_of_their_mean_size": 2.2}, "PBEsol against r²SCAN": {"on_each_member's_sign": {"agree": 2, "disagree": 0}, "on_each_pair's_order": {"agree": 1, "disagree": 0}, "mean_difference": -0.06, "mean_absolute_difference_as_percent_of_the_mean_size": 13.0, "mean_absolute_difference_in_changes_between_members_as_percent_of_their_mean_size": 2.2}}}, {"quantity": "N 1s binding energy from the clean face's vacuum level, in eV", "methods_and_checks": ["Plane-wave PAW DFT in VASP 6.6.1, as the difference of total energies with and without a core hole, corrected on a surface for the hole's periodic images. Each functional takes the same structure, which r²SCAN+rVV10 in our DFT code relaxed, mostly from a learned potential's proposal. Each element's binding energies are tied to one measured line, so the functionals' agreement on their size shows little, and it's their changes between members that test them. The runs have a frozen core, and on our test molecules r²SCAN's 2p shifts of Al, Si, P and S were on average 6 to 7% larger than all-electron PySCF's, by up to 0.6 eV, and some metals' were off by as large a share or more. A small shift whose initial- and final-state parts nearly cancel can be off by a larger one. A member with unlike atoms of an element gives the sort that its note names. Unless the quantity names an element, that atom can be of another element from one member to the next, as the one that binds comes first. Outside metals each face has its own zero, its vacuum level, so a change of binding energy between faces includes that of their potentials, and spectra wouldn't show it as it stands. Members can differ in their site and coverage, and their own records have the known errors."], "members": [{"member": "Si₀.₅Ge₀.₅(100)-(2×1), with one Cl on each dimer atom", "note": "1s of N in C8H24HfN4, bonded to 2 C and Hf, and to Si of the surface; its sort is unchecked against measurements", "r²SCAN": 404.45, "HSE06": 404.54, "PBEsol": 404.48}, {"member": "Si₀.₅Ge₀.₅(100), with OH on each dimer's Si and H on its Ge, on alternate sides of the row", "note": "1s of N in C8H25HfN4, bonded to H, 2 C and Hf; its sort is unchecked against measurements", "r²SCAN": 404.2, "HSE06": 404.28, "PBEsol": 404.23}], "agreement": {"margin": 0.1, "all methods": {"on_each_member's_sign": {"agree": 2, "disagree": 0}, "on_each_pair's_order": {"agree": 1, "disagree": 0}}, "HSE06 against r²SCAN": {"on_each_member's_sign": {"agree": 2, "disagree": 0}, "on_each_pair's_order": {"agree": 1, "disagree": 0}, "mean_difference": 0.085, "mean_absolute_difference_as_percent_of_the_mean_size": 0.0, "mean_absolute_difference_in_changes_between_members_as_percent_of_their_mean_size": 4.0}, "PBEsol against r²SCAN": {"on_each_member's_sign": {"agree": 2, "disagree": 0}, "on_each_pair's_order": {"agree": 1, "disagree": 0}, "mean_difference": 0.03, "mean_absolute_difference_as_percent_of_the_mean_size": 0.0, "mean_absolute_difference_in_changes_between_members_as_percent_of_their_mean_size": 0.0}}}, {"quantity": "shift from free Hf(NMe2)4's N bonded to 2 C and Hf, in eV", "methods_and_checks": ["Plane-wave PAW DFT in VASP 6.6.1, as the difference of total energies with and without a core hole, corrected on a surface for the hole's periodic images. Each functional takes the same structure, which r²SCAN+rVV10 in our DFT code relaxed, mostly from a learned potential's proposal. Each element's binding energies are tied to one measured line, so the functionals' agreement on their size shows little, and it's their changes between members that test them. The runs have a frozen core, and on our test molecules r²SCAN's 2p shifts of Al, Si, P and S were on average 6 to 7% larger than all-electron PySCF's, by up to 0.6 eV, and some metals' were off by as large a share or more. A small shift whose initial- and final-state parts nearly cancel can be off by a larger one. A member with unlike atoms of an element gives the sort that its note names. Unless the quantity names an element, that atom can be of another element from one member to the next, as the one that binds comes first. Outside metals each face has its own zero, its vacuum level, so a change of binding energy between faces includes that of their potentials, and spectra wouldn't show it as it stands. Members can differ in their site and coverage, and their own records have the known errors."], "members": [{"member": "Si₀.₅Ge₀.₅(100)-(2×1), with one Cl on each dimer atom", "note": "1s of N in C8H24HfN4, bonded to 2 C and Hf, and to Si of the surface; counted from free Hf(NMe2)4's N bonded to 2 C and Hf; its sort is unchecked against measurements", "r²SCAN": 1.49, "HSE06": 1.54, "PBEsol": 1.36}, {"member": "Si₀.₅Ge₀.₅(100), with OH on each dimer's Si and H on its Ge, on alternate sides of the row", "note": "1s of N in C8H25HfN4, bonded to H, 2 C and Hf; counted from free Hf(NMe2)4's N bonded to 2 C and Hf; its sort is unchecked against measurements", "r²SCAN": 1.24, "HSE06": 1.28, "PBEsol": 1.1}], "agreement": {"margin": 0.1, "all methods": {"on_each_member's_sign": {"agree": 2, "disagree": 0}, "on_each_pair's_order": {"agree": 1, "disagree": 0}}, "HSE06 against r²SCAN": {"on_each_member's_sign": {"agree": 2, "disagree": 0}, "on_each_pair's_order": {"agree": 1, "disagree": 0}, "mean_difference": 0.045, "mean_absolute_difference_as_percent_of_the_mean_size": 3.3, "mean_absolute_difference_in_changes_between_members_as_percent_of_their_mean_size": 4.0}, "PBEsol against r²SCAN": {"on_each_member's_sign": {"agree": 2, "disagree": 0}, "on_each_pair's_order": {"agree": 1, "disagree": 0}, "mean_difference": -0.135, "mean_absolute_difference_as_percent_of_the_mean_size": 9.9, "mean_absolute_difference_in_changes_between_members_as_percent_of_their_mean_size": 4.0}}}, {"quantity": "C 1s binding energy from the clean face's vacuum level, in eV", "methods_and_checks": ["Plane-wave PAW DFT in VASP 6.6.1, as the difference of total energies with and without a core hole, corrected on a surface for the hole's periodic images. Each functional takes the same structure, which r²SCAN+rVV10 in our DFT code relaxed, mostly from a learned potential's proposal. Each element's binding energies are tied to one measured line, so the functionals' agreement on their size shows little, and it's their changes between members that test them. The runs have a frozen core, and on our test molecules r²SCAN's 2p shifts of Al, Si, P and S were on average 6 to 7% larger than all-electron PySCF's, by up to 0.6 eV, and some metals' were off by as large a share or more. A small shift whose initial- and final-state parts nearly cancel can be off by a larger one. A member with unlike atoms of an element gives the sort that its note names. Unless the quantity names an element, that atom can be of another element from one member to the next, as the one that binds comes first. Outside metals each face has its own zero, its vacuum level, so a change of binding energy between faces includes that of their potentials, and spectra wouldn't show it as it stands. Members can differ in their site and coverage, and their own records have the known errors."], "members": [{"member": "Si₀.₅Ge₀.₅(100)-(2×1), with one Cl on each dimer atom", "note": "1s of C in C8H24HfN4, bonded to 3 H and N; the mean of 6 at 290.71 and 2 at 290.58 in r²SCAN; its sort is unchecked against measurements", "r²SCAN": 290.68, "HSE06": 290.69, "PBEsol": 290.61}, {"member": "Si₀.₅Ge₀.₅(100), with OH on each dimer's Si and H on its Ge, on alternate sides of the row", "note": "1s of C in C8H25HfN4, bonded to 3 H and N; the mean of 2 at 289.59 and 6 at 290.24 in r²SCAN; its sort is unchecked against measurements", "r²SCAN": 290.08, "HSE06": 290.1, "PBEsol": 290.05}], "agreement": {"margin": 0.1, "all methods": {"on_each_member's_sign": {"agree": 2, "disagree": 0}, "on_each_pair's_order": {"agree": 1, "disagree": 0}}, "HSE06 against r²SCAN": {"on_each_member's_sign": {"agree": 2, "disagree": 0}, "on_each_pair's_order": {"agree": 1, "disagree": 0}, "mean_difference": 0.015, "mean_absolute_difference_as_percent_of_the_mean_size": 0.0, "mean_absolute_difference_in_changes_between_members_as_percent_of_their_mean_size": 1.7}, "PBEsol against r²SCAN": {"on_each_member's_sign": {"agree": 2, "disagree": 0}, "on_each_pair's_order": {"agree": 1, "disagree": 0}, "mean_difference": -0.05, "mean_absolute_difference_as_percent_of_the_mean_size": 0.0, "mean_absolute_difference_in_changes_between_members_as_percent_of_their_mean_size": 6.7}}}, {"quantity": "shift from free Hf(NMe2)4's C bonded to 3 H and N, in eV", "methods_and_checks": ["Plane-wave PAW DFT in VASP 6.6.1, as the difference of total energies with and without a core hole, corrected on a surface for the hole's periodic images. Each functional takes the same structure, which r²SCAN+rVV10 in our DFT code relaxed, mostly from a learned potential's proposal. Each element's binding energies are tied to one measured line, so the functionals' agreement on their size shows little, and it's their changes between members that test them. The runs have a frozen core, and on our test molecules r²SCAN's 2p shifts of Al, Si, P and S were on average 6 to 7% larger than all-electron PySCF's, by up to 0.6 eV, and some metals' were off by as large a share or more. A small shift whose initial- and final-state parts nearly cancel can be off by a larger one. A member with unlike atoms of an element gives the sort that its note names. Unless the quantity names an element, that atom can be of another element from one member to the next, as the one that binds comes first. Outside metals each face has its own zero, its vacuum level, so a change of binding energy between faces includes that of their potentials, and spectra wouldn't show it as it stands. Members can differ in their site and coverage, and their own records have the known errors."], "members": [{"member": "Si₀.₅Ge₀.₅(100)-(2×1), with one Cl on each dimer atom", "note": "1s of C in C8H24HfN4, bonded to 3 H and N; the mean of 6 at -0.21 and 2 at -0.34 in r²SCAN; counted from free Hf(NMe2)4's C bonded to 3 H and N (the mean of 8 such atoms, at 290.92 eV in r²SCAN, which lie from 290.85 to 290.98); its sort is unchecked against measurements", "r²SCAN": -0.24, "HSE06": -0.25, "PBEsol": -0.28}, {"member": "Si₀.₅Ge₀.₅(100), with OH on each dimer's Si and H on its Ge, on alternate sides of the row", "note": "1s of C in C8H25HfN4, bonded to 3 H and N; the mean of 2 at -1.33 and 6 at -0.67 in r²SCAN; counted from free Hf(NMe2)4's C bonded to 3 H and N (the mean of 8 such atoms, at 290.92 eV in r²SCAN, which lie from 290.85 to 290.98); its sort is unchecked against measurements", "r²SCAN": -0.83, "HSE06": -0.83, "PBEsol": -0.84}], "agreement": {"margin": 0.1, "all methods": {"on_each_member's_sign": {"agree": 2, "disagree": 0}, "on_each_pair's_order": {"agree": 1, "disagree": 0}}, "HSE06 against r²SCAN": {"on_each_member's_sign": {"agree": 2, "disagree": 0}, "on_each_pair's_order": {"agree": 1, "disagree": 0}, "mean_difference": -0.005, "mean_absolute_difference_as_percent_of_the_mean_size": 0.9, "mean_absolute_difference_in_changes_between_members_as_percent_of_their_mean_size": 1.7}, "PBEsol against r²SCAN": {"on_each_member's_sign": {"agree": 2, "disagree": 0}, "on_each_pair's_order": {"agree": 1, "disagree": 0}, "mean_difference": -0.025, "mean_absolute_difference_as_percent_of_the_mean_size": 4.7, "mean_absolute_difference_in_changes_between_members_as_percent_of_their_mean_size": 5.1}}}]}